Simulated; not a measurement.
{"formula": "RhClF8", "space_group": "P-1", "property": "band gap", "method": {"name": "HSE06, without phonons or spin–orbit coupling", "program": "dft", "known_error": "In our one test on a magnet of a 4d or 5d metal HSE06's gap was about 2 eV wider than the measured one, and in 44 magnetic insulators of 3d metals it missed by 0.7 eV on average."}, "notes": ["Whether the gap is direct is judged in the zone of the magnetic cell, which is twice as large as the crystal's primitive cell and folds its bands.", "The remaining notes are on the crystal's structure and ground state.", "r²SCAN+rVV10 can choose the wrong magnetic order, or give one to a crystal that really has none."], "caution": "The crystal's structure or ground state is in some doubt; see the notes after the results.", "structure": {"cell": {"a": 5.287, "b": 5.377, "c": 9.739, "alpha": 80.6, "beta": 78.12, "gamma": 87.87}, "sites": [["Rh", "1a", 0, 0, 0], ["Rh", "1b", 0, 0, 0.5], ["Cl", "2i", 0.3162, 0.6133, 0.2477], ["F", "2i", 0.1083, 0.6696, 0.0712], ["F", "2i", -0.0202, 0.7357, 0.3934], ["F", "2i", 0.2178, 0.1346, 0.0968], ["F", "2i", 0.1378, 0.7782, 0.6282], ["F", "2i", 0.3281, 0.0833, 0.3894], ["F", "2i", 0.2681, 1.0165, 0.8456], ["F", "2i", 0.5358, 0.4213, 0.6229], ["F", "2i", 0.4507, 0.4937, 0.8598]], "relaxed_in": "r²SCAN+rVV10", "starting_structure": "a guess, made by putting other elements into another crystal's structure, and relaxing or resizing it with learned potentials"}, "values": {"band_gap_eV": 2.0, "gap_type": "indirect, but nearly direct", "least_direct_gap_eV": 2.03}, "ground_state": {"method": "r²SCAN+rVV10", "program": "dft", "energy_above_hull_meV_per_atom": 0, "band_gap_eV": 0.4, "magnetic_order": "antiferromagnetic"}, "notes_on_the_results": {"notes": ["The remaining notes are on the crystal's structure and ground state.", "The crystal's relaxation moved far from the starting structure.", "The ground state leaves out spin–orbit coupling, which is strong on Rh, and can change or remove the moments, and with them the order and any gap."]}, "run_times": {"this_property": ["HSE06 single point with band energies (40 atoms, 18 k-points, bands at 6 k-points, spin-polarised): 2.1 min on 32 vCPUs (Intel Xeon)."]}}